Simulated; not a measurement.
{"formula": "Zn3BeS4", "space_group": "I-42m", "property": "point defect", "of": {"defect": "Al on Be's site"}, "method": {"name": "HSE06 supercell at one k-point, with the atoms held where r²SCAN left them after a search in PBEsol, and corrected for its size", "program": "VASP 6.6.1, with our DFT code for the band gap and the permittivities, and pydefect 0.10.1 for the correction", "known_error": "Twenty donors' levels were 0.13 eV from measured ones on average, but the eight deeper than 0.1 eV were 0.3 off and the worst 1.2."}, "notes": ["Charges from +1 to −1 were calculated, in a supercell of 48 atoms whose images lie 9.8 Å apart. There, at one mean-value k-point, away from Γ, VASP relaxed nine defect structures with PBEsol, and then, with r²SCAN, the best at each charge that the defect held. A relaxation stops, often at its first step in the second functional, once it is predicted to gain under 4 meV more in the first or 8 meV in the second, and that gain is counted. One that runs out of steps may have up to 50 meV left. The size correction (after Kumagai and Oba) uses a static permittivity of 8.2 to 8.3 by axis.", "Only the nearest neighbours are listed, so longer bonds may be left out.", "The remaining notes are on the crystal's structure and ground state.", "The gap in r²SCAN is typically 20 to 30% too narrow, by our tests."], "caution": "Some of these results are doubtful; see the notes after them.", "values": {"host_band_gap_eV": 4.0, "stable_charges": null, "transition_levels": [{"charges": "+1/-1", "above_valence_band_eV": null, "below_conduction_band_eV": null}]}, "structure": {"cell": {"a": 5.262, "c": 10.485}, "sites": [["Zn", "2a", 0, 0, 0], ["Zn", "4d", 0, 0.5, 0.25], ["Be", "2b", 0, 0, 0.5], ["S", "8i", 0.2329, 0.2329, 0.382]], "relaxed_in": "r²SCAN", "starting_structure": "a calculated one from the Alexandria database"}, "ground_state": {"method": "r²SCAN", "program": "our DFT code", "energy_above_hull_meV_per_atom": 12, "magnetic_order": "none"}, "notes_on_the_results": {"notes": ["VASP then ran HSE06 on two of the defect's structures and on the perfect cell, with the atoms held. Those are the states that were stable in r²SCAN or might become so, and the hybrid hasn't tested any other charge. The valence-band top is the perfect cell's highest level, moved by r²SCAN's step from its k-point to the true top, and the gap of 4.0 eV is HSE06's by our DFT code.", "As the Fermi level rises through the gap, the defect's charge seems to go from +1 to −1. (+1/−1) isn't settled: at a charge of 0, the search for a trapped electron found only one that has at most a quarter of its orbital on any one atom, and whose depth this method can't give. Whatever that state's energy, the charges +1 and −1 cross 3.73 eV above the valence-band top and 0.27 eV below the conduction-band bottom, so the donor level is at least that deep. The charge of −1 may not be stable at all, since the state at a charge of 0 may lie lower.", "Counting from the valence-band top, the study from r²SCAN's energies, in the same gap, has (+1/−1) unsettled at 3.68 eV.", "At a charge of +1, it has 4 S at 2.24 Å, where Be had 4 S at 2.13 Å. At a charge of −1, it has 4 S at 2.29 to 2.51 Å and 1 Zn at 2.46 Å, where Be had 4 S at 2.13 Å, and lies 0.5 Å off the site, and one Zn atom has moved 1.1 Å towards the defect's site.", "HSE06 often makes so wide a gap too narrow, by a few tenths of an eV or, in the widest, by over 2 eV, so levels may lie further from one edge or both than is given, and one just inside the true gap may be missed."]}, "run_times": {"this_property": ["Our DFT code, r²SCAN single point (8 atoms, 75 k-points): 5 s on 4 vCPUs (AMD EPYC).", "Our DFT code, HSE06 single point with band energies (8 atoms, 32 k-points, bands at 1 k-point): 16 s on 16 vCPUs (AMD EPYC).", "Our DFT code, r²SCAN single point with band energies (8 atoms, 147 k-points, bands at 4 k-points): 6 s on 4 vCPUs (AMD EPYC).", "Our DFT code, r²SCAN DFPT Γ-point phonons, permittivity and Born charges with their ground state (8 atoms, 75 k-points, further k-points of its own for the field's response): 39 s on 4 vCPUs (AMD EPYC).", "pydefect, finite-size charge corrections, 15 runs: 2 to 4 s each on 4 vCPUs (AMD EPYC), summing to 38 s.", "Its runs, timed or not, include those on the perfect crystal, and the semilocal search for the defect's structures."]}}